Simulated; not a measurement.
{"formula": "Rb2SrUSe4", "space_group": "P2/m", "property": "magnetic ground state among collinear orders", "method": {"name": "r²SCAN+rVV10", "program": "dft", "known_error": "On compounds of Ce, Yb and the actinides in our tests, it told rightly whether a magnet has a net moment or is an antiferromagnet in 29 of 41, and gave moments to 30 of 43 that have no magnetic order. Its competing phases and elements may have used any of our builds. Put on one zero, their energies agreed within 0.13 meV per atom in nine of ten, but about one magnetic run in fifty ended in another state."}, "notes": ["The moments are spins alone, and a site's is that within a sphere whose radius is about 0.4 of its atom's shortest bond.", "A label such as Se1 counts that element's sites, in the structure's order.", "The values with spin–orbit coupling rest on a further run, with no atom moved and the spins started along c. All the others leave it out. A small change in an actinide's spin doesn't show that the coupling matters little.", "A partly filled 5f shell has several states in r²SCAN, and a calculation can end in one that is up to 0.1 eV per atom above the lowest, with another gap and another ranking of the magnetic orders.", "The moments on uranium are the spins alone, without the orbital moment, which opposes the spin and is usually as large or larger. The real moments on uranium, and their order, may be quite different, or they may vanish.", "r²SCAN puts the filled 5f levels of uranium too high and the empty ones too low, so the real gap may be much wider than r²SCAN's."], "caution": "Some of these results are doubtful; see the notes after them.", "structure": {"cell": {"a": 7.584, "b": 4.382, "c": 8.243, "beta": 107.61}, "sites": [["Rb", "1a", 0, 0, 0], ["Rb", "1e", 0.5, 0.5, 0], ["Sr", "1f", 0, 0.5, 0.5], ["U", "1g", 0.5, 0, 0.5], ["Se", "2m", 0.2611, 0, 0.7023], ["Se", "2n", 0.2851, 0.5, 0.3007]], "relaxed_in": "r²SCAN+rVV10", "starting_structure": "a calculated one from the Alexandria database"}, "values": {"magnetic_order": "ferromagnetic", "kind_of_order_is_decided_in_this_method": false, "net_moment_μB_per_formula_unit": 2.0, "magnetisation_T": 0.089, "site_moments_μB": {"U": 2.01, "Se1": -0.05, "Se2": -0.04}, "with_spin_orbit": {"sizes_of_spin_moments_μB": {"U": 1.89}, "net_spin_moment_μB_per_formula_unit": 1.91}, "without_it_on_the_same_k_points": {"sizes_of_spin_moments_μB": {"U": 2.01}, "net_spin_moment_μB_per_formula_unit": 2.0}, "list_of_orders": [{"order": "spins opposed in none of the U–U pairs at 4.38 Å, none at 7.58 Å and all at 8.24 Å", "energy_meV_per_magnetic_atom": -0.1}, {"order": "spins opposed in none of the U–U pairs at 4.38 Å, none at 7.58 Å and half at 8.24 Å", "energy_meV_per_magnetic_atom": -0.1}, {"order": "parallel spins", "energy_meV_per_magnetic_atom": 0}, {"order": "spins opposed in none of the U–U pairs at 4.38 Å, half at 7.58 Å and all at 8.24 Å", "energy_meV_per_magnetic_atom": 0.0}, {"order": "spins opposed in all of the U–U pairs at 4.38 Å, none at 7.58 Å and all at 8.24 Å", "energy_meV_per_magnetic_atom": 9.3}]}, "ground_state": {"method": "r²SCAN+rVV10", "program": "dft", "energy_above_hull_meV_per_atom": 0}, "notes_on_the_results": {"notes": ["By their coarse meshes of k-points, the list's energies can be several meV off.", "The magnetic order is undecided, since the lowest states are too close to rank with confidence. One of them has opposed spins and no net moment, and the values are for another.", "No state is clearly lower than this one, of those found from 13 collinear starts. The list's distances and energies, per U, are from rougher runs with fewer k-points, on the structure relaxed from parallel spins. With the full k-points, and relaxed only where that promised a gain, the best other state lies 0.1 meV per U lower. That is so slight that parallel spins are shown by convention. In the rougher runs, an opposed order at +0.2 meV per U has a gap in r²SCAN+rVV10 that is 0.12 eV wider than parallel spins'. The list leaves out further states, from +0.1 up."]}}